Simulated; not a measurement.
{"material": "amorphous Cu₇₀Zr₁₈Si₁₂", "nominal_atomic_percent": {"Cu": 70.0, "Si": 12.0, "Zr": 18.0}, "how_its_cells_were_made": "The learned potential PET-MAD-S 1.6 cooled 6 melts of about 100 atoms (starting temperature 1800 to 2200 K) at 20 to 24 K/ps, with its pressure corrected to DFT's, to 45% of their starting temperature, and then to 300 K in a few ps. VASP, in r²SCAN at one k-point, without spin, then relaxed each glass's atoms and volume at 0 K. So fast a quench leaves more disorder than a real glass has, and the composition may really crystallise or unmix.", "cell": "Number 6 of 6. One cell's values scatter about the glass's.", "atoms_in_the_cell": {"Cu": 70, "Si": 12, "Zr": 18}, "structure": {"method": "A learned potential's quench, relaxed in r²SCAN by VASP.", "cubic_cell_side_angstrom": 11.143, "positions_angstrom": {"Cu": [[1.64, 6.21, 5.95], [4.08, 3.01, 4.52], [9.5, 6.24, 6.91], [2.56, 10.95, 6.96], [3.19, 2.23, 10.36], [7.69, 6.2, 3.16], [5.59, 9.71, 1.21], [3.39, 6.55, 1.8], [5.67, 0.18, 7.47], [2.51, 5.21, 7.9], [3.63, 5.62, 4.29], [11.06, 4.82, 10.52], [10.1, 0.03, 10.29], [8.25, 9.17, 9.86], [1.42, 3.48, 9.28], [1.94, 3.98, 5.17], [3.6, 9.94, 4.01], [4.25, 9.35, 7.55], [8.82, 1.72, 0.35], [7.64, 7.05, 8.55], [4.46, 0.55, 5.39], [9.47, 8.55, 7.77], [9.01, 1.54, 5.56], [5.64, 9.3, 5.6], [5.91, 4.81, 4.53], [4.36, 4.86, 6.48], [9.07, 10.95, 7.98], [2.32, 4.38, 0.49], [10.14, 0.36, 1.83], [1.34, 0.8, 9.16], [8.29, 3.66, 4.15], [10.0, 10.34, 5.77], [6.16, 6.84, 6.3], [5.44, 2.25, 8.74], [8.51, 10.75, 3.77], [1.76, 5.25, 2.95], [4.68, 5.67, 0.02], [0.33, 4.33, 7.16], [6.26, 3.09, 2.78], [10.81, 8.9, 9.82], [10.44, 2.93, 2.98], [4.18, 4.24, 9.24], [3.99, 4.09, 2.3], [6.55, 0.92, 1.58], [11.02, 8.01, 5.82], [3.85, 0.29, 8.96], [0.35, 9.97, 7.74], [9.23, 4.9, 8.92], [6.06, 10.37, 3.5], [5.66, 2.57, 6.23], [8.4, 1.77, 2.73], [7.74, 3.04, 9.69], [0.44, 1.06, 6.66], [9.58, 6.68, 1.85], [1.5, 0.11, 2.61], [1.27, 10.16, 5.07], [2.15, 1.34, 4.8], [8.1, 10.31, 1.11], [3.92, 7.47, 5.85], [6.63, 1.39, 4.38], [4.77, 0.41, 11.1], [6.9, 5.27, 10.17], [1.86, 2.8, 2.85], [2.89, 9.24, 1.61], [7.49, 10.86, 6.04], [5.49, 9.43, 9.75], [9.39, 6.77, 10.4], [0.59, 9.98, 0.7], [9.11, 3.81, 6.56], [10.86, 0.8, 4.11]], "Si": [[7.6, 1.84, 7.46], [7.9, 8.58, 2.76], [7.94, 5.58, 5.35], [2.58, 6.21, 10.1], [10.99, 2.91, 5.32], [2.49, 0.16, 0.3], [6.02, 5.25, 1.92], [6.88, 9.2, 7.78], [2.06, 8.51, 6.84], [9.61, 8.67, 0.65], [4.23, 8.03, 0.1], [0.02, 4.66, 1.69]], "Zr": [[10.63, 9.16, 3.17], [4.07, 1.1, 2.56], [0.85, 7.16, 0.8], [6.73, 4.54, 7.67], [3.0, 2.44, 7.27], [5.28, 7.72, 3.34], [2.4, 9.2, 9.6], [1.96, 7.8, 3.89], [10.13, 2.3, 8.66], [10.5, 5.61, 4.28], [0.57, 2.1, 0.48], [8.26, 8.26, 5.35], [8.6, 4.26, 1.0], [7.19, 0.45, 9.9], [0.44, 6.78, 8.45], [5.6, 3.12, 0.18], [4.77, 6.92, 8.64], [6.93, 7.46, 0.46]]}}, "density": {"method": "The volume that VASP's r²SCAN gave after the learned potential's quench.", "known_error": "Against 31 measured amorphous metals it was 3% high on average, and its root-mean-square error in a change was 9%.", "g_per_cm3": 7.71}, "resistivity": {"method": "Calculated by the Kubo–Greenwood formula, in r²SCAN without spin, by our plane-wave PAW DFT code, at 500 eV on a shifted 3×3×3 mesh. The formula's delta function is broadened to a half-width of 0.1 eV at 1/e of its height. The conductivity is averaged over the axes. The structure is VASP's relaxed one, with no thermal motion, so the temperature enters only by the Fermi function. Spin–orbit coupling, localisation beyond the cell, and a real sample's impurities, voids and surfaces are left out.", "known_error": "It narrowly missed our bar on 93 measured amorphous metals with under 40% of Mn, Fe and Co. It was about 10% low on average, and the root-mean-square error of the logarithm was 26% (32% among films), against 53% for one constant. By a split made afterwards, the 71 that are based on transition metals give 21% against 28%, with 83% of clearly different pairs in the right order, where our bar is 85%. All ten that measure over 300 µΩ cm came out at 0.4 to 0.7 of that. Only one of the 93 held nitrogen, and none was a boride or phosphide of an early transition metal.", "at_300_k_microohm_cm": 169.0, "at_other_broadenings_microohm_cm": {"0.05 eV": 185.0, "0.2 eV": 156.0, "0.4 eV": 155.0}, "notes_on_the_results": {"cautions": ["Among the checked alloys that were calculated at 100 to 200 µΩ cm, one constant did as well as this method (22%), so a small difference from another such alloy may not be real."]}}, "density_of_states": {"method": "Our sums over the same levels, in r²SCAN without spin, by our plane-wave PAW DFT code, each broadened by exp(−x²/s²) with s = 0.15 eV, and counting both spins.", "known_error": "It wasn't checked against measurements. A measured Sommerfeld coefficient is larger than the bare one, by the electrons' coupling to vibrations and spins.", "at_the_fermi_level_per_ev_and_atom": 0.46}, "run_times": ["r²SCAN ground state and Kubo–Greenwood sums in our DFT code (100 atoms): 252 s on 16 vCPUs (AMD EPYC)."]}